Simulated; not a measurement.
{"formula": "Sc2C", "space_group": "P6_3/mmc", "property": "magnetic moments under pressure", "method": {"name": "r²SCAN, from cells of slightly less and more volume with the shape and atoms relaxed, at 0 K", "program": "dft", "known_error": "In our tests of r²SCAN on three strongly magnetic metals, the net moment's fall with pressure was within 12% of the measured one in two of them, but three times too small in YFe₂, and in 29 crystals whose d ln m/d ln V was 1 or more, another meta-GGA found no magnetic order in half, and typically differed by a factor of two in the rest."}, "caution": "Some of these results are doubtful; see the notes after them.", "values": {"log_moment_slope_with_log_volume": 4.53, "hydrostatic_bulk_modulus_GPa": 70.9}, "structure": {"cell": {"a": 3.308, "c": 11.415}, "sites": [["Sc", "4f", "1/3", "2/3", 0.1077], ["C", "2a", 0, 0, 0]], "relaxed_in": "r²SCAN", "starting_structure": "a calculated one from the Alexandria database"}, "ground_state": {"method": "r²SCAN", "program": "dft", "energy_above_hull_meV_per_atom": 46, "magnetic_order": "ferromagnetic", "kind_of_order_is_decided_in_this_method": false}, "notes_on_the_results": {"notes": ["With 2% less and more volume (steps of 0.02 in ln V), and the shape and atoms relaxed, in the same magnetic order, the pressure changes by +1.50 and −1.34 GPa, which is a bulk modulus of 70.9 GPa. Each 1% of volume changes a by 0.27% and c by 0.46%.", "The integral of the spin density's size, which is 0.12 μB per atom, changes by −8.57% when squeezed and by +9.57% when stretched, so d ln m/d ln V is 4.53. The net moment changes by −0.033 and +0.037 μB per formula unit.", "In this method a strain lowers the structure's energy, so it is mechanically unstable, and these results are for it with its symmetry kept.", "The remaining notes are on the crystal's structure and ground state.", "The crystal lies 46 meV per atom above another structure of this formula, one built by analogy with a form of Lu₂C, in space group R-3m.", "The magnetic order is undecided, since the lowest states are too close to rank with confidence. DFT often gives a metal weak moments that the real one lacks, so this one's may not be real."]}, "run_times": {"this_property": ["r²SCAN relaxation in a fixed cell, 5 runs (6 atoms, 1,125 k-points, spin-polarised): from 8 s (1 step) to 17 s (3 steps) on 16 vCPUs (AMD EPYC), summing to 65 s."]}}